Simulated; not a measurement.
{"formula": "PbPdBr6", "space_group": "C2/c", "property": "spin–orbit splittings at the band edges", "method": {"name": "r²SCAN with spin–orbit coupling", "program": "dft", "known_error": "In our tests on 11 semiconductors with no atom heavier than tellurium, r²SCAN's split-off energies were typically 5% under the measured ones (in Carrier and Wei, arXiv:cond-mat/0403409), while its gaps are usually too narrow, and its spin splittings have had only one test against measurement (Sakano et al., arXiv:1205.3005)."}, "notes": ["The bands, and so the gap, were made self-consistent with spin–orbit coupling, with no atom moved.", "The crystal has an inversion, which with time reversal keeps every level twofold, so no band's spins are split.", "The remaining notes are on the crystal's structure and ground state.", "In our tests on compounds of Rh, Ir, Pd, Pt or Au with oxygen or a halogen, the gap in r²SCAN+rVV10 was typically 30 to 50% narrower than HSE06's, which may itself be too wide."], "caution": "The crystal's structure or ground state is in some doubt; see the notes after the results.", "values": {"r²SCAN_gap_without_the_coupling_eV": 1.13, "r²SCAN_gap_with_the_coupling_eV": 1.04, "valence_top_at": "Γ", "conduction_bottom_at": "Γ", "valence_spin_splitting_meV": 0, "valence_spin_splitting_coefficient_α_eV_Å": 0, "conduction_spin_splitting_meV": 0, "conduction_spin_splitting_coefficient_α_eV_Å": 0}, "structure": {"cell": {"a": 9.701, "b": 9.085, "c": 10.612, "beta": 87.88}, "sites": [["Pb", "4e", 0, 0.0688, 0.25], ["Pd", "4c", 0.25, 0.25, 0], ["Br", "8f", 0.009, 0.3162, 0.0646], ["Br", "8f", 0.1985, 0.2805, 0.774], ["Br", "8f", 0.1867, 0.0142, 0.4973]], "relaxed_in": "r²SCAN+rVV10", "starting_structure": "a calculated one from the Alexandria database"}, "ground_state": {"method": "r²SCAN+rVV10", "program": "dft", "energy_above_hull_meV_per_atom": 8, "magnetic_order": "none"}, "notes_on_the_results": {"notes": ["Without the coupling, neither edge is a threefold level that lies clear of the other bands, so no split-off energy is given.", "The remaining notes are on the crystal's structure and ground state.", "The crystal's relaxation moved far from the starting structure.", "The crystal lies 8 meV per atom above another structure of this formula, one from our own calculations in space group P4_2/m."]}, "run_times": {"this_property": ["r²SCAN single point (16 atoms, 24 k-points): 23 s on 4 vCPUs (Intel Xeon).", "r²SCAN single point (16 atoms, 96 k-points): 10 s on 16 vCPUs (Intel Xeon).", "r²SCAN single point with band energies (16 atoms, 24 k-points, bands at 51 k-points): 10 s on 16 vCPUs (Intel Xeon).", "r²SCAN single point with band energies (16 atoms, 24 k-points, bands at 20 k-points): 30 s on 4 vCPUs (Intel Xeon).", "r²SCAN+SOC single point with band energies (16 atoms, 24 k-points, with a search for the band edges over many further k-points): 21 s on 16 vCPUs (Intel Xeon).", "Together these used 14 vCPU-minutes."]}}